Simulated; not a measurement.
{"formula": "Ti5FeIr4", "space_group": "P4/mmm", "property": "Bader charges", "method": {"name": "r²SCAN, with Bader's analysis of the density", "program": "our DFT code", "known_error": "In our tests on over 100 crystals, our DFT code's and VASP's mean charges of an element differed by 0.01 e in the median, and by about 0.3 e at most, in perchlorates, where our DFT code's match a calculation with all the electrons."}, "notes": ["Sites are numbered by element in the order of the structure's list, and are given only where an element's atoms differ by 0.05 e or more.", "A Bader charge is not an oxidation state: in a salt it's usually smaller, and in an alloy it also counts how the atoms share the space.", "Our own script averages the atoms' charges, and gives any maximum of the density on a bond between two like atoms of a non-metal or metalloid to those atoms.", "Electrons between the atoms, as in an electride, count as an atom's unless the density has a maximum there.", "The values leave out spin–orbit coupling.", "The remaining notes are on the crystal's structure and ground state.", "r²SCAN puts the magnetic metals Cr, Fe and Co too low in energy beside many of their compounds, so one that has been made can seem unstable, most of all where that element is among its competing phases.", "r²SCAN can give a metal moments that are too large, or that the real one lacks, and can choose the wrong order."], "values": {"mean_charges_e": {"Ti": 1.48, "Fe": -1.15, "Ir": -1.57}, "charges_of_unlike_sites_e": {"Ti1": 1.54, "Ti2": 1.56, "Ti3": 1.38}, "mean_basin_volumes_Å3": {"Ti": 9.1, "Fe": 15.9, "Ir": 21.0}}, "structure": {"cell": {"a": 2.961, "c": 16.594}, "sites": [["Ti", "1a", 0, 0, 0], ["Ti", "2g", 0, 0, 0.2072], ["Ti", "2g", 0, 0, 0.4109], ["Fe", "1d", 0.5, 0.5, 0.5], ["Ir", "2h", 0.5, 0.5, 0.1062], ["Ir", "2h", 0.5, 0.5, 0.3094]], "relaxed_in": "r²SCAN", "starting_structure": "a calculated one from the Alexandria database"}, "ground_state": {"method": "r²SCAN", "program": "our DFT code", "energy_above_hull_meV_per_atom": 38, "magnetic_order": "ferromagnetic"}, "run_times": {"this_property": ["Our DFT code, r²SCAN single point with Bader charges (10 atoms, 1,152 k-points, spin-polarised): 95 s on 16 vCPUs (Intel Xeon)."]}}